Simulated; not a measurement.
{"series": "3 layers of WSe₂, stacked as AbA BcB AbA", "what_changes": "the density of added electrons", "about": "These values are gathered from the members' own records, and the series may have further members that aren't given here. A pair of members is compared in the methods that have both. The methods disagree on it if two put it in opposite orders, each by more than any stated margin, and it's otherwise too close to tell if one is within that margin. Signs are counted likewise. A percentage is null where the mean size is within the margin. Agreement between methods doesn't show that they're right.", "quantities": [{"quantity": "the potential's step in the stack, in mV", "methods_and_checks": ["Plane-wave PAW DFT in VASP, for free-standing layers with static nuclei, each in its method's own structure. Each layer's type of structure is assumed, and it may never have been made in that form. A stacking's letters are its planes' sites from the bottom, with capitals for the anions and a space between layers. A step is the electrostatic potential in the vacuum above less that below. With carriers, r²SCAN+rVV10's steps are 38% off those measured in bilayers over one gate, and mostly too high. The atoms are held."], "members": [{"member": "−3×10¹³ electrons/cm²", "r²SCAN+rVV10": 0.0, "rev-vdW-DF2": 0.0, "rev-vdW-DF2 with spin–orbit coupling": 0.0, "LDA": 0.0}, {"member": "−1×10¹³ electrons/cm²", "r²SCAN+rVV10": 0.0, "rev-vdW-DF2": 0.0, "rev-vdW-DF2 with spin–orbit coupling": 0.0, "LDA": 0.0}, {"member": "−0.3×10¹³ electrons/cm²", "r²SCAN+rVV10": 0.0, "rev-vdW-DF2": 0.0, "rev-vdW-DF2 with spin–orbit coupling": 0.0, "LDA": 0.0}, {"member": "0×10¹³ electrons/cm²", "r²SCAN+rVV10": 0.0, "rev-vdW-DF2": 0.0, "rev-vdW-DF2 with spin–orbit coupling": 0.0, "LDA": 0.0}, {"member": "+0.3×10¹³ electrons/cm²", "r²SCAN+rVV10": 0.0, "rev-vdW-DF2": 0.0, "rev-vdW-DF2 with spin–orbit coupling": 0.0, "LDA": 0.0}, {"member": "+1×10¹³ electrons/cm²", "r²SCAN+rVV10": 0.0, "rev-vdW-DF2": 0.0, "rev-vdW-DF2 with spin–orbit coupling": 0.0, "LDA": 0.0}, {"member": "+3×10¹³ electrons/cm²", "r²SCAN+rVV10": 0.0, "rev-vdW-DF2": 0.0, "rev-vdW-DF2 with spin–orbit coupling": 0.0, "LDA": 0.0}], "agreement": {"margin": 0.5, "all methods": {"on_each_member's_sign": {"agree": 0, "disagree": 0, "too_close_to_tell": 7}, "on_each_pair's_order": {"agree": 0, "disagree": 0, "too_close_to_tell": 21}}, "rev-vdW-DF2 against r²SCAN+rVV10": {"on_each_member's_sign": {"agree": 0, "disagree": 0, "too_close_to_tell": 7}, "on_each_pair's_order": {"agree": 0, "disagree": 0, "too_close_to_tell": 21}, "mean_difference": 0.0, "mean_absolute_difference_as_percent_of_the_mean_size": null, "mean_absolute_difference_in_changes_between_members_as_percent_of_their_mean_size": null}, "rev-vdW-DF2 with spin–orbit coupling against r²SCAN+rVV10": {"on_each_member's_sign": {"agree": 0, "disagree": 0, "too_close_to_tell": 7}, "on_each_pair's_order": {"agree": 0, "disagree": 0, "too_close_to_tell": 21}, "mean_difference": 0.0, "mean_absolute_difference_as_percent_of_the_mean_size": null, "mean_absolute_difference_in_changes_between_members_as_percent_of_their_mean_size": null}, "LDA against r²SCAN+rVV10": {"on_each_member's_sign": {"agree": 0, "disagree": 0, "too_close_to_tell": 7}, "on_each_pair's_order": {"agree": 0, "disagree": 0, "too_close_to_tell": 21}, "mean_difference": 0.0, "mean_absolute_difference_as_percent_of_the_mean_size": null, "mean_absolute_difference_in_changes_between_members_as_percent_of_their_mean_size": null}}}]}